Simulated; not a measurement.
{"material": "amorphous SiO₂/largely crystalline HfO₂ with an oxide layer of 75% Gd and 25% Ca", "family": "dipole layers between amorphous silica and largely crystalline hafnia", "design": {"dopant": "Gd", "codopant": "Ca", "share": 25}, "added_cations_1e14_per_cm2": {"Ca": 1.81, "Gd": 5.44}, "method": "Learned potentials made this structure. NEP89 quenched the two films, and PET-MAD relaxed them, and then, with every mass set to 25 u, melted the middle of the stack at 5000 K, held it at 3200 K for 4.5 ps, cooled it to 1400 K in 9 ps and then to 100 K, and relaxed it. r²SCAN in VASP at 420 eV (PAW, Γ point, dipole correction) then relaxed it for up to 12 steps, towards 0.12 eV/Å. Atoms tagged 0 stayed where the potentials put them, and those tagged 2 moved as one body. A threshold shift is the vacuum step of a blank, which is the same stack with a layer of HfO₂, less this stack's. The learned potential is poor for open 4f shells, so it melted Y in place of Gd, and only the DFT relaxation tells the two apart. There Gd is trivalent, with its 4f electrons held in the core, so their levels are left out of the gap. Our DFT code has no PAW file of Eu, Gd or Yb with 4f in the core, so VASP calculated these cells. The undoped ones are our DFT code's.", "check_against_measurements": "This method missed its check: for six elements, differences between mean shifts were 0.32 V off, where 0.25 was allowed and predicting no change gives 0.44. That supports a large change's direction, and not its size. The other quantities are unchecked. No measured shift was compared for Ca. Measured with Gd alone, in other stacks: about −0.35 V from a cap of unknown dose, though +0.11 V without the gate's silicon overlayer (Caraveo-Frescas et al., Applied Physics Letters, 2012).", "limits": "There is no silicon channel, gate metal or fixed charge, and the layer was put at the interface by hand. The potentials have no explicit long-range electrostatics. PET-MAD's energies favour large dipoles more than r²SCAN's do, so it probably exaggerates differences between layers. The slab's free faces can set its gap. The melt's height is fixed by an assumed volume for each oxide, which the added thickness mostly repeats.", "note": "This is one small glass. Its step scatters from glass to glass by 0.6 to 1.2 V, depending on the layer, so only the mean of many is a prediction. A state's shares are of its weight inside VASP's PAW spheres, and another division would give other shares.", "zero_of_the_shifts": "The blank only adds HfO₂ to HfO₂, which should shift nothing, yet its vacuum step lies 0.26 ± 0.05 V from that of the stack with no layer, for an unknown cause. So the zero of these shifts is unsure by about that much, and those from the blank were mostly more negative than the measured ones.", "threshold_shift_of_all_cells_V": {"mean": -0.67, "standard_error": 0.079, "cells": 127, "mean_from_the_stack_with_no_layer": -0.409}, "r2SCAN": {"vacuum_step_hafnia_less_silica_eV": -1.064, "slab_gap_eV": 4.07, "highest_filled_state_shares": {"Si": 0.0, "O": 0.98, "Hf": 0.0, "Ca": 0.01, "Gd": 0.01}, "lowest_empty_state_shares": {"Si": 0.0, "O": 0.15, "Hf": 0.85, "Ca": 0.0, "Gd": 0.0}, "threshold_shift_V": -0.48, "largest_force_left_eV_per_angstrom": 0.102, "dopants": {"Ca": {"effective_coordination_number": 4.82, "oxygen_bond_angstrom": 2.379, "share_of_its_oxygens_on_Si": 0.82, "share_of_its_oxygens_on_Hf": 0.27}, "Gd": {"effective_coordination_number": 5.28, "oxygen_bond_angstrom": 2.291, "share_of_its_oxygens_on_Si": 0.67, "share_of_its_oxygens_on_Hf": 0.43}}, "Si_O_Si_bridges": 40, "oxygens_on_one_Si": 16, "O_O_bonds": 0}, "structure_from_the_learned_potentials": {"cell_angstrom": [10.5, 10.5, 29.0], "elements": "Si O Si Si Si O O O O Si O O Si O O O O O Si O O Si O O Si Si O Si O Si O O O O Si O O Si O Si O O O Si Si O Si Si Si O Si O O O Si O O O O O O O O Si O O O O O Si O O Hf O Hf O O O O O O Hf O O O Hf Hf O Hf O O Hf Hf Hf O O Hf O Hf O O Hf Hf Hf O Hf O O O Hf O O Hf Hf Hf O O O O O O Hf O O Hf O O O O O O O O O O Hf O O Hf Hf O O O O O O O O Ca Gd O Gd Gd O Gd Gd O Ca O O O Gd O", "tags": "0000100111000100000111001101100111011011100001101100001110011011110010002212121222122121222221112111211221222211221221211221112222211111121111111111111111111111111", "positions_angstrom": [[8.664, 9.329, 6.393], [10.185, 8.838, 6.332], [7.684, 6.596, 6.246], [7.259, 2.282, 8.672], [8.364, 8.962, 11.643], [2.057, 10.131, 6.314], [5.978, 1.662, 7.878], [0.237, 5.871, 12.896], [5.147, 7.522, 11.806], [2.727, 2.348, 9.243], [9.453, 3.037, 5.399], [3.985, 9.291, 7.789], [4.941, 5.082, 6.419], [9.865, 2.42, 11.278], [10.035, 4.465, 7.648], [1.264, 8.725, 8.378], [8.048, 9.364, 7.913], [1.68, 3.224, 8.445], [7.469, 8.053, 8.712], [4.498, 10.15, 12.756], [3.279, 7.611, 9.629], [1.428, 10.18, 15.603], [6.226, 5.941, 5.903], [8.746, 0.332, 5.782], [5.202, 4.361, 9.38], [5.058, 5.937, 12.213], [8.416, 2.32, 7.556], [8.528, 1.523, 11.411], [4.169, 3.071, 9.58], [5.539, 1.998, 6.332], [4.389, 0.881, 6.062], [9.145, 3.9, 14.183], [1.631, 8.161, 13.044], [7.654, 1.435, 9.979], [3.386, 0.126, 7.103], [1.982, 2.096, 10.683], [0.64, 4.476, 10.219], [2.026, 5.938, 6.266], [8.979, 10.458, 11.539], [5.414, 8.797, 12.776], [6.704, 3.717, 9.239], [6.88, 1.986, 5.41], [7.811, 8.13, 5.645], [4.512, 8.522, 9.09], [0.859, 4.606, 8.562], [7.409, 1.978, 12.463], [0.819, 3.187, 11.284], [1.22, 8.806, 6.756], [10.11, 5.19, 14.267], [5.062, 5.166, 10.764], [9.922, 4.499, 6.019], [8.8, 5.603, 5.624], [1.813, 5.718, 7.867], [5.887, 7.891, 8.572], [0.451, 7.342, 12.236], [1.387, 3.369, 12.775], [7.035, 9.087, 12.612], [4.932, 5.23, 8.023], [3.539, 5.602, 5.801], [1.889, 9.686, 10.721], [7.797, 8.195, 16.303], [0.9, 5.006, 5.503], [4.977, 9.68, 10.134], [1.821, 8.345, 9.847], [7.991, 8.225, 10.243], [0.845, 7.294, 10.658], [4.967, 3.49, 6.108], [1.839, 7.519, 6.013], [4.036, 0.845, 17.573], [8.409, 1.913, 5.985], [7.998, 6.759, 7.86], [3.024, 1.074, 8.347], [6.194, 5.211, 22.075], [7.306, 3.461, 21.785], [4.728, 0.002, 19.37], [10.027, 10.459, 21.587], [0.62, 3.35, 17.692], [7.636, 1.712, 23.599], [5.803, 7.11, 17.941], [4.828, 1.709, 23.551], [10.026, 3.454, 21.583], [3.53, 10.458, 23.174], [0.836, 4.764, 15.257], [2.058, 10.458, 21.782], [7.308, 10.464, 21.785], [9.807, 7.76, 16.402], [0.942, 1.708, 22.064], [5.69, 5.201, 19.865], [0.944, 8.709, 22.066], [2.386, 8.71, 23.596], [2.385, 1.711, 23.59], [8.782, 3.459, 23.172], [0.944, 5.207, 22.065], [9.981, 3.282, 19.334], [0.952, 8.604, 15.663], [6.497, 10.404, 18.085], [6.195, 8.713, 22.073], [2.906, 6.236, 18.784], [10.053, 7.087, 19.511], [8.641, 8.794, 19.975], [4.778, 10.462, 21.591], [4.436, 7.229, 19.464], [1.922, 5.197, 17.439], [8.781, 10.461, 23.174], [7.638, 5.21, 23.601], [2.281, 1.844, 18.05], [10.08, 1.71, 23.543], [4.828, 5.21, 23.549], [2.056, 6.959, 21.783], [6.192, 1.712, 22.074], [8.234, 3.79, 18.464], [3.436, 1.627, 19.8], [3.53, 6.958, 23.175], [3.528, 3.459, 23.174], [10.008, 10.266, 19.452], [10.025, 6.958, 21.583], [4.828, 8.708, 23.546], [8.337, 6.607, 18.514], [2.385, 5.208, 23.595], [2.982, 9.951, 15.069], [1.118, 0.448, 17.01], [8.784, 6.959, 23.174], [7.638, 8.715, 23.6], [0.745, 1.612, 19.792], [4.609, 3.342, 19.548], [3.036, 3.717, 18.366], [4.777, 6.959, 21.59], [10.08, 5.207, 23.54], [4.777, 3.459, 21.591], [2.057, 3.46, 21.778], [10.08, 8.704, 23.542], [5.972, 8.727, 19.979], [0.766, 8.685, 19.942], [3.543, 8.961, 19.192], [6.042, 1.804, 19.871], [7.359, 8.562, 18.367], [0.294, 5.162, 19.888], [7.306, 6.962, 21.79], [7.095, 1.89, 17.961], [6.824, 5.241, 17.981], [0.369, 6.586, 17.616], [9.546, 9.162, 17.796], [6.328, 5.448, 13.12], [9.261, 6.457, 14.904], [5.734, 3.463, 17.897], [0.746, 0.483, 14.356], [6.826, 5.099, 15.986], [4.748, 2.81, 14.028], [5.46, 0.988, 11.094], [2.159, 10.338, 12.649], [3.708, 5.819, 13.127], [6.909, 3.39, 14.241], [3.063, 7.548, 14.677], [2.638, 2.469, 15.91], [4.504, 1.205, 15.499], [6.992, 6.856, 14.813], [5.201, 8.156, 14.287], [0.244, 2.5, 15.424], [8.896, 1.386, 18.807], [9.496, 8.094, 12.404], [3.083, 5.791, 15.922], [2.932, 4.055, 14.268], [6.775, 1.87, 15.962]]}, "structure_after_r2SCAN": {"cell_angstrom": [10.5, 10.5, 29.0], "elements": "Si O Si Si Si O O O O Si O O Si O O O O O Si O O Si O O Si Si O Si O Si O O O O Si O O Si O Si O O O Si Si O Si Si Si O Si O O O Si O O O O O O O O Si O O O O O Si O O Hf O Hf O O O O O O Hf O O O Hf Hf O Hf O O Hf Hf Hf O O Hf O Hf O O Hf Hf Hf O Hf O O O Hf O O Hf Hf Hf O O O O O O Hf O O Hf O O O O O O O O O O Hf O O Hf Hf O O O O O O O O Ca Gd O Gd Gd O Gd Gd O Ca O O O Gd O", "tags": "0000100111000100000111001101100111011011100001101100001110011011110010002212121222122121222221112111211221222211221221211221112222211111121111111111111111111111111", "positions_angstrom": [[8.664, 9.329, 6.393], [10.185, 8.838, 6.332], [7.684, 6.596, 6.246], [7.259, 2.282, 8.672], [8.338, 8.887, 11.638], [2.057, 10.131, 6.314], [5.978, 1.662, 7.878], [0.283, 5.81, 12.77], [5.058, 7.55, 11.739], [2.726, 2.343, 9.232], [9.453, 3.037, 5.399], [3.985, 9.291, 7.789], [4.941, 5.082, 6.419], [9.848, 2.315, 11.143], [10.035, 4.465, 7.648], [1.264, 8.725, 8.378], [8.048, 9.364, 7.913], [1.68, 3.224, 8.445], [7.469, 8.053, 8.712], [4.521, 10.243, 12.758], [3.28, 7.596, 9.605], [1.282, 10.047, 15.431], [6.226, 5.941, 5.903], [8.746, 0.332, 5.782], [5.189, 4.344, 9.352], [4.955, 5.955, 12.096], [8.416, 2.32, 7.556], [8.52, 1.419, 11.324], [4.174, 3.048, 9.557], [5.539, 1.998, 6.332], [4.389, 0.881, 6.062], [9.138, 3.814, 13.926], [1.603, 8.151, 12.886], [7.65, 1.353, 9.908], [3.386, 0.126, 7.103], [1.992, 2.076, 10.67], [0.611, 4.436, 10.211], [2.026, 5.938, 6.266], [8.969, 10.369, 11.495], [5.352, 8.83, 12.696], [6.699, 3.698, 9.273], [6.88, 1.986, 5.41], [7.811, 8.13, 5.645], [4.512, 8.522, 9.09], [0.859, 4.606, 8.562], [7.384, 1.878, 12.348], [0.768, 3.121, 11.236], [1.22, 8.806, 6.756], [10.075, 5.115, 14.089], [4.954, 5.208, 10.66], [9.922, 4.499, 6.019], [8.8, 5.603, 5.624], [1.813, 5.718, 7.867], [5.887, 7.891, 8.572], [0.432, 7.298, 12.137], [1.271, 3.226, 12.754], [7.006, 8.995, 12.602], [4.932, 5.23, 8.023], [3.539, 5.602, 5.801], [1.868, 9.674, 10.654], [7.754, 8.243, 15.982], [0.9, 5.006, 5.503], [4.968, 9.677, 10.157], [1.818, 8.314, 9.821], [7.97, 8.165, 10.239], [0.802, 7.254, 10.553], [4.967, 3.49, 6.108], [1.839, 7.519, 6.013], [4.014, 0.704, 17.235], [8.409, 1.913, 5.985], [7.998, 6.759, 7.86], [3.024, 1.074, 8.347], [6.156, 5.089, 21.698], [7.267, 3.339, 21.407], [4.7, -0.127, 19.008], [9.989, 10.336, 21.21], [0.598, 3.213, 17.392], [7.598, 1.59, 23.221], [5.821, 6.985, 17.595], [4.789, 1.586, 23.173], [9.988, 3.332, 21.206], [3.491, 10.336, 22.796], [0.769, 4.718, 15.125], [2.019, 10.335, 21.404], [7.269, 10.341, 21.408], [9.702, 7.622, 16.16], [0.904, 1.586, 21.687], [5.703, 5.082, 19.518], [0.906, 8.586, 21.689], [2.347, 8.587, 23.219], [2.346, 1.589, 23.212], [8.744, 3.336, 22.794], [0.906, 5.085, 21.688], [9.955, 3.141, 19.01], [0.835, 8.47, 15.441], [6.47, 10.312, 17.756], [6.156, 8.59, 21.696], [2.916, 6.035, 18.599], [10.022, 7.001, 19.171], [8.628, 8.662, 19.625], [4.74, 10.339, 21.213], [4.436, 7.103, 19.105], [1.836, 5.079, 17.251], [8.743, 10.338, 22.796], [7.6, 5.087, 23.224], [2.278, 1.713, 17.719], [10.041, 1.587, 23.166], [4.79, 5.088, 23.172], [2.018, 6.836, 21.406], [6.153, 1.589, 21.697], [8.22, 3.685, 18.164], [3.426, 1.504, 19.443], [3.492, 6.835, 22.798], [3.489, 3.336, 22.796], [10.028, 10.168, 19.078], [9.986, 6.835, 21.206], [4.79, 8.586, 23.169], [8.388, 6.545, 18.001], [2.347, 5.086, 23.218], [2.829, 9.858, 14.879], [1.03, 0.265, 16.877], [8.746, 6.836, 22.797], [7.6, 8.592, 23.223], [0.724, 1.495, 19.473], [4.583, 3.232, 19.185], [3.025, 3.571, 18.004], [4.738, 6.836, 21.213], [10.042, 5.084, 23.162], [4.738, 3.336, 21.214], [2.019, 3.338, 21.401], [10.042, 8.581, 23.165], [5.945, 8.615, 19.625], [0.741, 8.572, 19.584], [3.557, 8.816, 18.75], [6.007, 1.689, 19.52], [7.335, 8.491, 18.032], [0.276, 5.038, 19.51], [7.268, 6.84, 21.413], [7.083, 1.785, 17.664], [6.832, 5.122, 17.688], [0.421, 6.568, 17.352], [9.484, 9.084, 17.479], [6.233, 5.408, 12.938], [9.156, 6.343, 14.682], [5.73, 3.355, 17.566], [0.563, 0.359, 14.218], [6.808, 4.998, 15.721], [4.711, 2.67, 13.702], [5.416, 1.084, 11.087], [2.102, 10.418, 12.566], [3.607, 5.797, 12.987], [6.876, 3.349, 14.042], [2.942, 7.458, 14.56], [2.579, 2.235, 15.599], [4.54, 0.962, 15.135], [6.87, 6.84, 14.618], [5.068, 8.184, 14.197], [0.164, 2.425, 15.145], [8.882, 1.285, 18.486], [9.462, 7.996, 12.366], [3.059, 5.631, 15.779], [2.93, 3.948, 14.134], [6.782, 1.758, 15.676]]}, "run_times": ["melt and quench of 2 cells with the learned potential PET-MAD, 64 runs (163 atoms): 2,271 to 5,568 s each on 4 vCPUs (AMD EPYC, Intel Xeon).", "r²SCAN relaxation in VASP, 127 runs (163 atoms): 936 to 10,244 s each on 16 vCPUs (AMD EPYC, Intel Xeon).", "HSE06 single point in VASP, 4 runs (163 atoms): 1,462 to 2,427 s each on 16 vCPUs (AMD EPYC, Intel Xeon)."]}